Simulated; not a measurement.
{"formula": "Ag2InGaSe4", "space_group": "I-4", "property": "point defect", "of": {"defect": "Mg on Ga's site"}, "method": {"name": "r²SCAN+rVV10 supercell at one k-point, searched from several starting structures in PBEsol, corrected for its size, and set against HSE06's band edges", "program": "VASP 6.6.1, with our DFT code for the band edges and the permittivity, and pydefect 0.10.1 for the correction", "known_error": "Twenty-four acceptors' levels were 0.26 eV from measured ones on average, and mostly too deep; formation energies were 0.5 eV off for Schottky and Frenkel pairs, nearly all in halides, and a like calculation of neutral oxygen vacancies was 0.8 eV off."}, "notes": ["Charges from +1 to −1 were calculated, in a supercell of 48 atoms whose images lie 11.1 Å apart. There, at one mean-value k-point, away from Γ, VASP relaxed seven defect structures with PBEsol, and then, with r²SCAN+rVV10, the best at each charge that the defect held. A relaxation stops, often at its first step in the second functional, once it is predicted to gain under 4 meV more in the first or 8 meV in the second, and that gain is counted. One that runs out of steps may have up to 50 meV left. The size correction (after Kumagai and Oba) uses a static permittivity of 10.7 to 11.0 by axis.", "Only the nearest neighbours are listed, so longer bonds may be left out.", "The remaining notes are on the crystal's structure and ground state.", "r²SCAN+rVV10 puts Cu's and Ag's filled d levels too high, so such a compound's gap is typically 0.6 to 1.1 eV too narrow, and can close."], "values": {"host_band_gap_eV": 1.18, "stable_charges": [0, -1], "transition_levels": [{"charges": "0/-1", "above_valence_band_eV": 0.05, "below_conduction_band_eV": 1.13, "kind": "shallow acceptor"}], "formation_energy_with_fermi_level_at_valence_band_top_eV": {"0": 1.03, "-1": 1.08}, "formation_energy_with_fermi_level_in_mid_gap_eV": 0.49, "growth_for_these_energies": {"favours_the_defect": "most", "chemical_potentials_from_elements_at_0_K_eV": {"Mg": -2.88, "Ga": -1.77}, "in_equilibrium_with": ["solid AgGaSe₂ from the Materials Project", "solid MgSe from the Materials Project", "solid MgSe₂ from the Materials Project", "solid Ag₉GaSe₆ from the Materials Project"]}}, "structure": {"cell": {"a": 6.048, "c": 11.377}, "sites": [["Ag", "2a", 0, 0, 0], ["Ag", "2c", 0, 0.5, 0.25], ["In", "2b", 0, 0, 0.5], ["Ga", "2d", 0, 0.5, 0.75], ["Se", "8g", 0.2316, 0.2643, 0.6312]], "relaxed_in": "r²SCAN+rVV10", "starting_structure": "a calculated one from the Materials Project"}, "ground_state": {"method": "r²SCAN+rVV10", "program": "our DFT code", "energy_above_hull_meV_per_atom": 1, "magnetic_order": "none"}, "notes_on_the_results": {"notes": ["Aligned by the mean electrostatic potential, HSE06's valence-band top lies 0.35 eV below r²SCAN+rVV10's, and its conduction-band bottom 0.25 eV above r²SCAN+rVV10's, whose gap is 0.58 eV with the supercell's settings. Unless it is said below, a deep level stays put while those edges move, so its depth changes by that edge's shift.", "The level (0/−1) is shallow: no deeper state of its hole was found by a search that began in PBEsol, and a hydrogen-like model with a calculated band mass of 0.43 free-electron masses binds it by roughly 0.05 eV.", "At a charge of −1, it has 4 Se at 2.52 Å, where Ga had 4 Se at 2.41 Å.", "With the Fermi level less than 0.10 eV below the conduction-band bottom its energy is below zero, so it would form until it had pushed the Fermi level back."]}, "run_times": {"this_property": ["Our DFT code, r²SCAN single point, 2 runs (8 atoms): 7 s (4×4×4 k-mesh) and 19 s (200 k-points) on 4 vCPUs (AMD EPYC).", "Our DFT code, r²SCAN single point with band energies, 2 runs (8 atoms, 5×5×5 k-mesh): 12 s (bands at 3 k-points) and 23 s (bands at 97 k-points) on 4 vCPUs (AMD EPYC).", "Our DFT code, HSE06 single point (8 atoms, 75 k-points): 30 s on 16 vCPUs (AMD EPYC).", "Our DFT code, r²SCAN single point with band energies (8 atoms, 5×5×5 k-mesh, bands at 4 k-points): 10 s on 4 vCPUs (AMD EPYC).", "Our DFT code, r²SCAN DFPT Γ-point phonons, permittivity and Born charges with their ground state (8 atoms, 200 k-points, further k-points of its own for the field's response): 5.1 min on 4 vCPUs (Intel Xeon 6975P-C).", "pydefect, finite-size charge corrections, 6 runs: 2 to 4 s each on 4 vCPUs (Intel Xeon), summing to 16 s.", "Its runs, timed or not, include those on the perfect crystal, and any on an element, but not those behind its hull of competing phases."]}}